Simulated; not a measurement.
{"formula": "Ca2MnSbO6", "space_group": "P2_1/m", "property": "a calculation that gave no result", "of": {"calculation": "a search for hops in a learned potential", "settings": {"ion": "O", "by": "interstitial"}}, "method": {"name": "a search for hops in a learned potential, for the crystal as relaxed in r²SCAN+U (U = 1.7 eV on Mn)", "program": "UPET 0.3.1, and the DFT code"}, "notes": ["The remaining notes are on the crystal's structure and ground state.", "A real form can lie above another if it is made at high pressure or temperature. DFT can also misrank two forms, as r²SCAN puts rutile above anatase, and hcp Co above bcc.", "In our tests on oxides, the gap in r²SCAN with a U missed measured ones by 0.5 eV on average, and was about as often too wide as too narrow.", "r²SCAN+U can choose the wrong magnetic order, or give one to a crystal that really has none."], "structure": {"cell": {"a": 5.525, "b": 7.615, "c": 5.613, "beta": 93.96}, "sites": [["Ca", "2e", 0.0205, 0.25, 0.56], ["Ca", "2e", 0.5081, 0.25, 0.0388], ["Mn", "2a", 0, 0, 0], ["Sb", "2d", 0.5, 0, 0.5], ["O", "2e", 0.6018, 0.25, 0.4625], ["O", "2e", 0.9194, 0.25, 0.9653], ["O", "4f", 0.1977, 0.0473, 0.2966], ["O", "4f", 0.32, 0.0497, 0.7787]], "relaxed_in": "r²SCAN+U (U = 1.7 eV on Mn)", "starting_structure": "a calculated one from the Materials Project"}, "ground_state": {"method": "r²SCAN+U", "program": "dft", "energy_above_hull_meV_per_atom": 14, "magnetic_order": "antiferromagnetic"}, "notes_on_the_results": {"notes": ["No barrier is given for interstitial O, since the search in the learned potential failed to reach the saddle of a hop that may decide the barrier. So DFT had no sound path to calculate. The search ran in the learned potential PET-OMat, in a supercell of 80 atoms that repeats every 9.5 Å, with the crystal's lattice held. The interstitial and its saddles were then relaxed again in a cell of 320 atoms (15.2 Å), whose energies are given. The potential has no notion of charge. The interstitial can rest in several forms. Form A is at (0.84, 0.20, 0.06), with 1 Mn at 1.90 Å and 1 O at 1.43 Å. Form B, which is 0.39 eV higher, is at (0.05, 0.04, 0.32), with 1 Mn at 1.91 Å and 1 O at 1.45 Å. Form C, which is 0.56 eV higher, is at (0.15, 0.01, 0.75), with 1 Mn at 1.91 Å and 1 O at 1.46 Å. Form D, which is 0.54 eV higher, is at (0.21, 0.11, 0.84), with 1 Mn at 1.91 Å and 1 O at 1.43 Å. Energies are counted from the interstitial's lowest form. The interstitial's lowest hops are one from form C to form C, in which 2 atoms move together, by 3.08 and 1.95 Å, with its saddle at 1.03 eV; one from form A to form D, in which 2 atoms move together, by 2.06 and 0.84 Å, at 1.13 eV; one from form C to form C, in which 2 atoms move, but not in step, by 2.57 and 2.57 Å, at 1.13 eV; another from form A to form D, in which 2 atoms move together, by 2.06 and 0.84 Å, at 1.13 eV; one from form A to form C, in which 2 atoms move together, by 2.57 and 0.84 Å, at 1.13 eV. Of 40 candidate hops, 13 were followed to a saddle. The search dropped 10 of the 40 beforehand, for lying over about 5 eV halfway or for sliding to another resting place. As the potential relaxes them, without DFT, the hops that it followed to a saddle cross the crystal along b at 1.13 eV, which is at best an upper limit. That figure doesn't count as a value. Halfway along, and roughly relaxed by the potential in the smaller cell, 2 hops whose saddles weren't reached lie at 0.48 eV (though its saddle is probably over 0.53) and 0.77 eV. The search broke down there, so that is no result. Their bands had their highest images at 2.98 eV and 1.90 eV when given up, which is no result either. Every barrier, place, length and energy here, but the perfect crystal's, comes from structures that the learned potential relaxed and DFT didn't. Fixed settings of the search for hops, unless a run says otherwise: BFGS relaxes the defect's forms to 0.015 eV/Å or for 150 steps, whichever comes first. Each hop is first relaxed halfway along, in up to 5 of the roomiest ways past the atoms in between. Only hops that may bear on a barrier, and a few more, get a band, by one of those ways. Another way gets one only if its middle lies below that band's top, so a lower way can be missed. A band starts with 5 to 9 images between its ends, and has springs of 1 eV/Å² and the improved tangent. FIRE moves it to 0.3 eV/Å or for 25 steps, and then, with its top image climbing and looser limits for the others, to 0.04 eV/Å or for 80 steps. A band that passes a resting place is split there. A top image that hasn't settled is then moved on its own, by BFGS. A hop is given up if its ends relax to other places, if over 0.12 eV/Å is left on its top image, or if an atom jumps over 2.2 Å between images. In a larger cell BFGS relaxes each form and saddle to 0.01 eV/Å or for 110 steps, with a saddle kept from moving along its unstable mode, or along its band if none is found. It counts as lost there if its fastest atom's distance to one of its 4 nearest neighbours changes by over 0.3 Å. Any band still running 120 minutes into the search is stopped, and so is any relaxation at 180 minutes. Fixed settings of the denser bands in PET-OMat: up to 12 hops that still have no saddle, and may decide the easiest path or the barrier that was asked for, get such bands from two starts, and keep the lower. Those have 7 to 35 images between their ends, whatever number the run has set, and springs of 5 eV/Å². FIRE moves them whole for up to 250 steps, and only then do their top images climb, by BFGS. They are given up 220 minutes into the search, and in this potential the search's other two limits on time are 180 minutes longer than usual. Within one search, any second potential only recalculates the energies, with no atom moved, and its figures aren't given here.", "The remaining notes are on the crystal's structure and ground state.", "Another structure of this formula, one from the Materials Project in space group P-1, lies 13 meV per atom below the crystal."]}, "run_times": {"this_calculation": ["The learned potential PET-OMat, relaxations and nudged elastic bands for an interstitial's hops, then single points of the smaller cell in MACE-MPA-0 (81 atoms, at least 13 paths, minima and saddles relaxed again with 321 atoms): 4.4 h on 16 vCPUs (AMD EPYC)."]}}